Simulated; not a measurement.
{"formula": "TlPO4", "space_group": "Cmcm", "property": "phonon spectrum", "method": {"name": "harmonic phonons by finite displacements in r²SCAN", "program": "The DFT code for the forces and phonopy 4.13 for the interpolation, with our own scripts for the force constants and sums", "known_error": "In our tests of r²SCAN on insulators without moments, the highest optical frequency at Γ, without any longitudinal shift, was typically 1.3% from the measured one (91 crystals) and the entropy at 298 K 1.2% (62), with nine in ten within about 6 and 4%, but one soft polar mode was 30% too low."}, "notes": ["The force constants are from frozen waves at 8 distinct wavevectors, on a superlattice that is at least 10 Å across.", "The LO–TO splitting is from Born charges and ε∞ found by perturbation theory with r²SCAN.", "The optical frequencies at Γ are without the shift of the longitudinal modes.", "The sums over the modes are given whether or not the crystal survives to each temperature, and leave out anharmonicity and thermal expansion.", "An instability between the calculated wavevectors could be missed, as could a weak one to a uniform strain.", "The Debye temperature is that of a Debye spectrum with the same mean frequency, and can lie far from the usual one, which rests on the sound waves.", "The dispersion's lines are in the reciprocal axes of the conventional cell, and run from Γ up to the wave that doubles the primitive cell. A point with * is interpolated, which is least sure for the lowest branches, and can make a real mode imaginary. At ζ = 0 the longitudinal modes have their shift for that direction.", "Wavevectors q are in the reciprocal axes of the conventional cell. After ≡ comes the shortest equivalent one.", "The vibrations are calculated without spin–orbit coupling, which can shift them with such heavy atoms.", "The remaining notes are on the crystal's structure and ground state.", "The gap in r²SCAN is typically 20 to 30% too narrow, by our tests."], "values": {"has_imaginary_modes": false, "highest_frequency_cm-1": 1139, "optical_frequencies_at_gamma_cm-1": [40, 41, 89, 137, 143, 148, 158, 184, 193, 199, 209, 245, 249, 347, 364, 392, 431, 431, 446, 499, 506, 520, 522, 613, 637, 885, 910, 916, 930, 987, 1016, 1069, 1090], "highest_longitudinal_frequency_at_gamma_cm-1": 1139, "frequencies_at_zone_boundary_cm-1": {"q = (0, 0, 1/2)": [32, 32, 52, 52, 97, 97, 98, 98, 176, 176, 176, 176, 227, 227, 246, 246, 369, 369, 413, 413, 437, 437, 503, 503, 520, 520, 641, 641, 897, 897, 924, 924, 995, 995, 1119, 1119], "q = (1, 0, 0) ≡ (0, 1, 0)": [36, 38, 55, 93, 106, 118, 136, 149, 162, 168, 177, 179, 225, 230, 236, 241, 258, 323, 417, 420, 447, 457, 494, 511, 525, 535, 618, 622, 892, 917, 947, 957, 1034, 1072, 1093, 1105], "q = (1/2, 1/2, 0)": [38, 55, 61, 88, 116, 122, 127, 152, 154, 155, 191, 200, 221, 243, 252, 261, 291, 334, 409, 419, 440, 461, 508, 512, 519, 530, 608, 633, 902, 922, 950, 957, 1016, 1076, 1082, 1092], "q = (1, 0, 1/2) ≡ (0, 1, 1/2)": [41, 41, 93, 93, 108, 108, 130, 130, 170, 170, 185, 185, 226, 226, 228, 228, 291, 291, 435, 435, 439, 439, 503, 503, 528, 528, 622, 622, 904, 904, 952, 952, 1058, 1058, 1093, 1093], "q = (1/2, 1/2, 1/2)": [63, 63, 87, 87, 100, 100, 134, 134, 164, 164, 198, 198, 228, 228, 254, 254, 315, 315, 413, 413, 454, 454, 510, 510, 522, 522, 623, 623, 912, 912, 956, 956, 1024, 1024, 1101, 1101]}, "dispersion_cm-1": {"(ζ, 0, 0)": {"ζ = 0": [0, 0, 0, 41, 74, 89, 137, 143, 148, 158, 184, 199, 209, 245, 249, 262, 347, 364, 392, 431, 431, 446, 506, 509, 520, 522, 613, 637, 885, 916, 930, 987, 1016, 1068, 1069, 1090], "ζ = 1/2*": [47, 61, 73, 80, 110, 120, 131, 140, 149, 163, 212, 221, 224, 245, 247, 250, 296, 318, 396, 431, 441, 461, 507, 511, 519, 532, 616, 624, 910, 918, 950, 969, 1013, 1079, 1080, 1086], "ζ = 1": [36, 38, 55, 93, 106, 118, 136, 149, 162, 168, 177, 179, 225, 230, 236, 241, 258, 323, 417, 420, 447, 457, 494, 511, 525, 535, 618, 622, 892, 917, 947, 957, 1034, 1072, 1093, 1105]}, "(0, ζ, 0)": {"ζ = 0": [0, 0, 0, 40, 41, 89, 137, 143, 148, 166, 184, 193, 199, 209, 249, 278, 347, 364, 392, 431, 441, 446, 499, 506, 522, 534, 613, 637, 885, 910, 916, 952, 987, 1069, 1090, 1121], "ζ = 1/2*": [30, 37, 47, 75, 83, 87, 146, 155, 155, 157, 161, 188, 223, 231, 246, 259, 299, 351, 417, 424, 433, 453, 496, 509, 523, 536, 606, 637, 889, 914, 941, 953, 1006, 1070, 1093, 1114], "ζ = 1": [36, 38, 55, 93, 106, 118, 136, 149, 162, 168, 177, 179, 225, 230, 236, 241, 258, 323, 417, 420, 447, 457, 494, 511, 525, 535, 618, 622, 892, 917, 947, 957, 1034, 1072, 1093, 1105]}, "(0, 0, ζ)": {"ζ = 0": [0, 0, 0, 40, 41, 90, 143, 148, 158, 184, 185, 193, 199, 209, 245, 249, 364, 377, 392, 431, 431, 446, 499, 506, 520, 522, 637, 644, 885, 910, 916, 930, 987, 1016, 1090, 1139], "ζ = 1/4*": [23, 24, 38, 52, 57, 79, 130, 133, 169, 170, 181, 187, 208, 229, 241, 250, 365, 375, 398, 427, 432, 444, 500, 505, 519, 522, 638, 643, 889, 906, 919, 929, 989, 1008, 1101, 1134], "ζ = 1/2": [32, 32, 52, 52, 97, 97, 98, 98, 176, 176, 176, 176, 227, 227, 246, 246, 369, 369, 413, 413, 437, 437, 503, 503, 520, 520, 641, 641, 897, 897, 924, 924, 995, 995, 1119, 1119]}}, "density_of_states": {"bin_width_cm-1": 100, "percent_of_modes": [13, 18, 14, 5, 11, 11, 6, 0, 1, 11, 8, 3]}, "mean_frequency_cm-1": 445, "mean_frequency_by_element_cm-1": {"Tl": 106, "P": 623, "O": 486}, "debye_temperature_of_the_mean_frequency_K": 854, "widest_gap_cm-1": 241, "branch_groups": [{"branches": 18, "range_cm-1": [0, 377], "kinetic_energy_percent": {"O": 57, "Tl": 33}}, {"branches": 4, "range_cm-1": [392, 461], "kinetic_energy_percent": {"O": 95}}, {"branches": 4, "range_cm-1": [494, 536], "kinetic_energy_percent": {"O": 70, "P": 30}}, {"branches": 2, "range_cm-1": [606, 644], "kinetic_energy_percent": {"O": 76, "P": 23}}, {"branches": 8, "range_cm-1": [885, 1139], "kinetic_energy_percent": {"O": 69, "P": 31}}], "zero_point_energy_meV_per_atom": 82.8, "vibrational_free_energy_meV_per_atom": {"50 K": 82, "100 K": 80, "200 K": 69, "298 K": 52, "600 K": -34, "1000 K": -201}, "vibrational_entropy_J_per_K_mol_atoms": {"50 K": 2.3, "100 K": 6.5, "200 K": 14.0, "298 K": 20.1, "600 K": 33.9, "1000 K": 45.6}, "isochoric_heat_capacity_J_per_K_mol_atoms": {"50 K": 3.9, "100 K": 8.2, "200 K": 13.7, "298 K": 17.1, "600 K": 21.9, "1000 K": 23.7}, "isochoric_specific_heat_at_298_K_J_per_g_K": 0.343, "mean_on_site_force_constant_N_per_m": {"Tl": 223, "P": 936, "O": 316}, "rms_displacement_along_one_axis_at_298_K_Å": {"Tl": 0.093, "P": 0.078, "O": 0.107}, "rms_displacement_along_one_axis_at_0_K_Å": {"Tl": 0.033, "P": 0.041, "O": 0.061}, "rms_displacement_by_axis_at_298_K_Å": {"Tl": {"a": 0.109, "b": 0.091, "c": 0.075}, "P": {"a": 0.07, "b": 0.081, "c": 0.082}, "O": {"a": 0.111, "b": 0.112, "c": 0.097}}}, "structure": {"cell": {"a": 5.441, "b": 8.097, "c": 7.151}, "sites": [["Tl", "4a", 0, 0, 0], ["P", "4c", 0, 0.3546, 0.25], ["O", "8f", 0, 0.2577, 0.0673], ["O", "8g", 0.2335, 0.467, 0.25]], "relaxed_in": "r²SCAN", "starting_structure": "a measured one from the Crystallography Open Database"}, "ground_state": {"method": "r²SCAN", "program": "dft", "energy_above_hull_meV_per_atom": 0, "magnetic_order": "none"}, "notes_on_the_results": {"notes": ["The zone's boundary is listed only where a wave doubles the cell. The softest mode there has 81% of its kinetic energy on Tl and 18% on O, and moves the atoms mostly along a."]}, "run_times": {"this_property": ["r²SCAN single point (12 atoms, 192 k-points): 14 s on 4 vCPUs (AMD EPYC).", "r²SCAN single point, 74 runs: from 8 s (12 atoms, 192 k-points) to 36 s (48 atoms, 48 k-points) on 16 vCPUs, summing to 23 min.", "r²SCAN DFPT permittivity and Born charges with their ground state (12 atoms, 96 k-points, further k-points of its own for the field's response): 2.2 min on 4 vCPUs (AMD EPYC 7R13).", "phonopy, phonon spectrum and thermal properties from given force constants (12 atoms): 5 s on 4 vCPUs (Intel Xeon).", "phonopy, phonon density of states from given force constants (12 atoms): 2 s on 4 vCPUs (Intel Xeon).", "phonopy, phonon dispersion from given force constants (12 atoms): 1 s on 4 vCPUs (Intel Xeon).", "Together these used 6.3 vCPU-hours."]}}